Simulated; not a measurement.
{"formula": "Ba2Ag3Sn", "space_group": "Fmmm", "property": "relaxed structure and formation energy", "method": {"name": "r²SCAN", "program": "dft", "known_error": "On alloys and other crystals with few anions or none in our tests, it missed measured formation enthalpies by 0.05 eV per atom and volumes by 1.5% on average. Its competing phases and elements may have used any of our builds. Put on one zero, their energies agreed within 0.13 meV per atom in nine of ten, but about one magnetic run in fifty ended in another state."}, "notes": ["A learned potential took the relaxation's first steps, and DFT finished it. No distortion of lower symmetry was looked for, except any that an order of spins or orbitals brings, so the crystal may be unstable against one.", "The values with spin–orbit coupling rest on a further run, with no atom moved. All the others leave it out.", "The hull is built from a list of measured and predicted phases of these elements, in the same method. Most of those were relaxed by a learned potential and then loosely by DFT, which in a few left the potential's cell as it was.", "In our tests the cohesive energies of 22 transition metals missed by 0.4 eV per atom on average, and a compound carries its elements' errors in proportion.", "The states at the Fermi level are averaged over about 0.1 eV.", "A label such as Ba1 counts that element's sites, in the structure's order.", "The formation energy is relative to bcc Ba, fcc Ag and grey Sn.", "Our list of phases has no other structure of this formula, so none was compared.", "r²SCAN puts grey tin, the reference for Sn, about 0.1 eV per atom too far below white tin, the metal (against the real difference in Mehl et al., arXiv:2010.07168). So a metal's formation energy can be about 0.1 eV too high for each Sn atom, as our fit to measured intermetallics also finds, with a wide scatter. That changes its energy above the hull only where elemental Sn is a competing phase."], "values": {"formation_energy_eV_per_atom": -0.389, "energy_above_hull_meV_per_atom": 48, "cohesive_energy_eV_per_atom": 3.05, "band_gap_eV": 0.0, "states_at_fermi_level_per_eV_per_atom": 0.48, "unenhanced_sommerfeld_coefficient_mJ_per_K2_per_mol_of_atoms": 1.13, "density_g_per_cm3": 6.3, "volume_Å3_per_atom": 31.51, "magnetic_order": "none", "formation_energy_with_spin_orbit_eV_per_atom": -0.39, "band_gap_with_spin_orbit_eV": 0.0, "states_at_fermi_level_with_spin_orbit_per_eV_per_atom": 0.49, "dimensions_of_bonding": 3, "is_polar": false, "nearest_neighbours_Å": {"Ag–Ag": 2.78, "Ag–Sn": 2.78, "Ba–Ag": 3.58}, "neighbours": {"Ba1": "8 Ag (4 at 3.63 and 4 at 3.67 Å) and 4 Sn at 3.64 Å", "Ba2": "10 Ag (4 at 3.58, 2 at 3.62 and 4 at 3.66 Å) and 2 Sn at 3.67 Å", "Ag1": "2 Ag at 2.80 Å, 1 Sn at 2.84 Å and 6 Ba (2 at 3.62 and 4 at 3.63 Å)", "Ag2": "2 Ag at 2.78 and 2.80 Å, 1 Sn at 2.78 Å and 6 Ba (2 at 3.58, 2 at 3.66 and 2 at 3.67 Å)", "Sn": "3 Ag (2 at 2.78 and 1 at 2.84 Å) and 6 Ba (4 at 3.64 and 2 at 3.67 Å)"}, "lowest_mixture_of_other_formulas": [{"formula": "BaAg2", "space_group": "P6/mmm", "share_of_atoms": 0.5, "formation_energy_eV_per_atom": -0.291, "structure_is_from": "the Materials Project"}, {"formula": "BaAgSn", "space_group": "Imm2", "share_of_atoms": 0.5, "formation_energy_eV_per_atom": -0.583, "structure_is_from": "OQMD"}], "energy_above_that_mixture_meV_per_atom": 48}, "structure": {"cell": {"a": 9.292, "b": 9.626, "c": 16.911}, "sites": [["Ba", "8f", 0.25, 0.25, 0.25], ["Ba", "8g", 0.2433, 0, 0], ["Ag", "8i", 0, 0, 0.1671], ["Ag", "16m", 0, 0.2499, 0.4177], ["Sn", "8i", 0, 0, 0.3348]], "relaxed_in": "r²SCAN", "before_relaxation": {"source": "a calculated one from the Alexandria database", "space_group": "Fmmm", "cell": {"a": 9.295, "b": 9.756, "c": 17.072}, "sites": [["Ba", "8f", 0.25, 0.25, 0.25], ["Ba", "8g", 0.2425, 0, 0], ["Ag", "8i", 0, 0, 0.1672], ["Ag", "16m", 0, 0.2488, 0.4173], ["Sn", "8i", 0, 0, 0.3344]]}}, "notes_on_the_results": {"notes": ["The BaAg₂ in the mixture lies 7 meV per atom below a measured form, which is in space group Imma (COD 2009180).", "No lower state came from starting with parallel spins."]}, "run_times": {"relaxation_and_ground_state": ["The learned potential PET-MAD, first guess at the structure, which DFT may not use (12 atoms): 15 s on 4 vCPUs (AMD EPYC).", "r²SCAN single point, 4 runs (12 atoms): from 18 s (96 k-points, light settings) to 34 s (96 k-points, spin-polarised, light settings) on 4 vCPUs (AMD EPYC), summing to 1.8 min.", "r²SCAN single point (12 atoms, 243 k-points): 13 s on 16 vCPUs (AMD EPYC).", "r²SCAN relaxation (12 atoms, 128 k-points, 5 steps): 15 s on 16 vCPUs (AMD EPYC).", "r²SCAN single point with band energies (12 atoms, 128 k-points, bands at 110 k-points): 19 s on 16 vCPUs (AMD EPYC).", "r²SCAN single point with density of states (12 atoms, 63 k-points, 504-point k-mesh for the density of states): 12 s on 16 vCPUs (AMD EPYC).", "r²SCAN+SOC single point with density of states (12 atoms, 63 k-points, 504-point k-mesh for the density of states): 39 s on 16 vCPUs (AMD EPYC).", "Together these used 34 vCPU-minutes."]}}